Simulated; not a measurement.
{"formula": "TlF", "space_group": "Pbcm", "property": "band gap under pressure", "method": {"name": "r²SCAN+rVV10, from cells of slightly less and more volume with the shape and atoms relaxed, at 0 K", "program": "dft", "known_error": "In our tests of r²SCAN on nine mostly stiff crystals without moments, the gap's dE/d ln V was on average 1.0 eV from the measured one and its dE/dP 7 meV per GPa, though a soft crystal's error per GPa can be many times that."}, "notes": ["Its molecules, chains or layers are only weakly bound to one another, so the modulus, and any slope per GPa, is rough.", "The slopes leave out spin–orbit coupling, which can change them.", "The remaining notes are on the crystal's structure and ground state.", "Without spin–orbit coupling, the gap in r²SCAN+rVV10 of a halide of Tl or Pb is typically about 10% too narrow.", "With spin–orbit coupling a gap in r²SCAN+rVV10 is usually too narrow, so it needn't be nearer the real one than the gap without."], "structure": {"cell": {"a": 6.051, "b": 5.384, "c": 5.022}, "sites": [["Tl", "4d", 0.2384, 0.0132, 0.25], ["F", "4d", 0.3637, 0.5689, 0.25]], "relaxed_in": "r²SCAN+rVV10", "starting_structure": "a measured one from the Crystallography Open Database"}, "values": {"gap_slope_with_pressure_meV_per_GPa": -140, "gap_slope_with_log_volume_eV": 3.03, "least_direct_gap_slope_with_log_volume_eV": 2.79, "hydrostatic_bulk_modulus_GPa": 21.6}, "measured": ["Measured: bulk modulus 19.1 GPa."], "ground_state": {"method": "r²SCAN+rVV10", "program": "dft", "energy_above_hull_meV_per_atom": 0, "band_gap_eV": 3.11, "band_gap_with_spin_orbit_eV": 2.95, "magnetic_order": "none"}, "notes_on_the_results": {"notes": ["With 2% less and more volume (steps of 0.02 in ln V), and the shape and atoms relaxed, the pressure changes by +0.47 and −0.39 GPa, which is a bulk modulus of 21.6 GPa. Each 1% of volume changes a by 0.43%, b by 0.50% and c by 0.07%.", "The r²SCAN+rVV10 gap changes by −60 meV when squeezed and by +61 meV when stretched, so dE/d ln V is 3.03 eV and dE/dP is −140.3 meV per GPa.", "The least direct gap changes by −55 meV when squeezed and by +57 meV when stretched, so its dE/d ln V is 2.79 eV and its dE/dP is −129.3 meV per GPa.", "The remaining notes are on the crystal's structure and ground state.", "Its volume ends 6% smaller than in the measured structure from which it began. The calculation leaves out thermal and zero-point expansion."]}, "run_times": {"this_property": ["r²SCAN+rVV10 relaxation in a fixed cell, 8 runs (8 atoms, 240 k-points): from 5 s (1 step) to 16 s (4 steps) on 16 vCPUs (AMD EPYC), summing to 79 s.", "r²SCAN+rVV10 single point with band energies, 3 runs (8 atoms): from 8 s (54 k-points, bands at 61 k-points) to 16 s (72 k-points, bands at 58 k-points) on 4 vCPUs (AMD EPYC), summing to 39 s.", "Together these used 24 vCPU-minutes."]}}